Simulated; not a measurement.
{"formula": "KMn(CO3)(PO4)", "space_group": "P2_1", "property": "refractive index and optical absorption", "method": {"name": "r²SCAN+U by independent particles, moved to HSE06's gap, without excitons, local fields, phonons or spin–orbit coupling", "program": "dft", "known_error": "We have no test on magnets, and in our tests on 54 other crystals with direct gaps over 1.2 eV, it missed the refractive index measured below the gap by 3% on average."}, "notes": ["In a magnet one shift for all transitions is crude, and those within an ion's own shell, which colour many such crystals, are missing.", "The onsets share the error of HSE06's gap. In our tests on 44 magnetic insulators of 3d metals, HSE06 missed the measured gap, mostly an edge of absorption, by 0.7 eV on average, and was usually too wide.", "The remaining notes are on the crystal's structure and ground state.", "In our tests on oxides, the gap in r²SCAN with a U missed measured ones by 0.5 eV on average, and was about as often too wide as too narrow.", "r²SCAN+U can choose the wrong magnetic order, or give one to a crystal that really has none."], "values": {"refractive_index_at_long_wavelengths": 1.83, "electronic_permittivity": 3.33, "refractive_index_at_589_nm": 1.9, "refractive_index_at_589_nm_by_polarisation": {"at 14° from a": 1.8, "along b": 1.82, "at 23° from c": 2.05}, "birefringence_at_long_wavelengths": 0.204, "birefringence_at_589_nm": 0.251, "abbe_number": 14, "onset_of_direct_absorption_at_1_per_μm_eV": 3.68, "onset_above_band_gap_eV": 0.2, "onset_of_direct_absorption_at_10_per_μm_eV": 3.75, "direct_absorption_at_589_nm_per_μm": 0, "efficiency_of_an_ideal_solar_cell_0.5_μm_thick_by_direct_absorption_percent": 0.8}, "structure": {"cell": {"a": 4.973, "b": 6.112, "c": 9.445, "beta": 99.17}, "sites": [["K", "2a", 0.0991, 0, 0.1689], ["Mn", "2a", 0.273, 0.9664, 0.6553], ["C", "2a", 0.4625, 0.9663, 0.9007], ["P", "2a", 0.3048, 0.4654, 0.563], ["O", "2a", 0.0996, 0.4647, 0.4259], ["O", "2a", 0.1994, 0.9648, 0.851], ["O", "2a", 0.2703, 0.2727, 0.6632], ["O", "2a", 0.2719, 0.6595, 0.6625], ["O", "2a", 0.3993, 0.4652, 0.2072], ["O", "2a", 0.4055, 0.9661, 0.4763], ["O", "2a", 0.4372, 0.4682, 0.9724]], "relaxed_in": "r²SCAN+U (U = 1.7 eV on Mn)", "starting_structure": "a calculated one from the Alexandria database"}, "ground_state": {"method": "r²SCAN+U", "program": "dft", "energy_above_hull_meV_per_atom": 0, "magnetic_order": "antiferromagnetic"}, "notes_on_the_results": {"notes": ["Every transition is moved up by 1.21 eV, which makes the least direct gap 3.49 eV, as in HSE06. That is also its band gap, to within 0.02 eV.", "The transition across r²SCAN+U's least direct gap is forbidden or nearly so: its Kane energy 2|p|²/m is under 0.01 eV. No transition at that point up to 3.0 eV higher has a mean Kane energy of 1 eV.", "Some polarisation reaches 1 per μm at 3.52 eV, and at 3.71 eV all of them do, a spread of 0.20 eV. The first polarisation lies at 5° from b and the last at 25° from a, 90° apart. In between, the strongest absorption falls back to 0.71 per μm, at 3.64 eV.", "Up to 10 eV, the mean ε₂, smoothed by 0.1 eV, has 6 peaks, of which the lowest in energy and the most prominent are 3.5 at 4.0 eV, 3.3 at 5.4 eV, 1.8 at 6.9 eV and 2.5 at 9.2 eV."]}, "run_times": {"this_property": ["HSE06 single point with band energies (44 atoms, 20 k-points, bands at 10 k-points, spin-polarised): 3.3 min on 32 vCPUs (Intel Xeon).", "r²SCAN+U single point with independent-particle optics (44 atoms, 72 k-points, 295 bands, k·p interpolation between the k-points, spin-polarised): 13 min on 16 vCPUs (Intel Xeon).", "r²SCAN+U single point with independent-particle optics (44 atoms, 72 k-points, 1 k-point for the optics, 81 empty bands, spin-polarised): 6.3 min on 16 vCPUs (Intel Xeon).", "Together these used 6.9 vCPU-hours."]}}